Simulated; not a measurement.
{"formula": "ZnVO(AsO4)", "space_group": "Pnma", "property": "band gap", "method": {"name": "HSE06, without phonons or spin–orbit coupling", "program": "dft", "known_error": "In our tests on seven magnetic oxides of Ti or V, HSE06's gap was 0.9 to 2.2 eV wider than the measured one."}, "notes": ["Excitations within a partly filled d shell can absorb light far below this gap.", "Coordinates of k are in the reciprocal axes of the conventional cell.", "The remaining notes are on the crystal's structure and ground state.", "r²SCAN can choose the wrong magnetic order, or give one to a crystal that really has none."], "values": {"band_gap_eV": 3.11, "gap_type": "indirect", "valence_top_at": "zone-boundary point k = (0, 0.5, 0)", "conduction_bottom_at": "Γ", "least_direct_gap_eV": 3.36, "least_direct_gap_at": "zone-boundary point k = (0, 0.5, 0)"}, "structure": {"cell": {"a": 8.63, "b": 5.935, "c": 8.049}, "sites": [["Zn", "4c", 0.1714, 0.25, 0.3331], ["V", "4a", 0, 0, 0], ["As", "4c", 0.2028, 0.25, 0.711], ["O", "4c", 0.0815, 0.25, 0.1229], ["O", "4c", 0.0815, 0.25, 0.5502], ["O", "4c", 0.3887, 0.25, 0.6369], ["O", "8d", 0.1808, 0.0193, 0.8355]], "relaxed_in": "r²SCAN", "starting_structure": "a calculated one from the Materials Project"}, "ground_state": {"method": "r²SCAN", "program": "dft", "energy_above_hull_meV_per_atom": 79, "band_gap_eV": 1.03, "magnetic_order": "antiferromagnetic"}, "notes_on_the_results": {"notes": ["The remaining notes are on the crystal's structure and ground state.", "The crystal's relaxation began in space group P2_12_12_1 with 32 atoms in the primitive cell, and ended within 0.03 Å of the higher symmetry of space group Pnma."]}, "run_times": {"this_property": ["HSE06 single point with band energies (32 atoms, 16 k-points, bands at 1 k-point, spin-polarised): 90 s on 16 vCPUs (AMD EPYC)."]}}